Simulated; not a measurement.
{"film": "TiSi2", "face": "C49-TiSi₂(021)", "precursor": "Ti(CH3)Cl3", "co_reactants": ["SiH3Cl"], "about": "A calculated cycle of thermal atomic layer deposition (ALD), in growth on one face of the film itself, so it says nothing of nucleation on another material. Its values are calculated, and use a measurement only where they say so. The precursor and the process may never have been tried, and volatility wasn't calculated. * marks an adsorbed species, (g) a gas and (s) a solid. Formulas show which atoms are joined, and no multiple bonds.", "caveat": "In rev-vdW-DF2's tests of this slab with Cl, CO and an adatom, a finer k-mesh than the energies' moved an energy of adsorption by up to 0.010 eV (0.7%), a wider cell (where the site was the same) by 0.01 eV (0.8%), and more held layers by 0.04 eV (3.3%), where the percentages are of those energies' mean size. By rev-vdW-DF2's static energies this ending would take up more Si even at the film's Si-poor limit, so a lone fragment here binds to a face that would probably be partly covered. The solid TiSi2 of a cycle's reactions is the usual form, against which this one's static energy is -0.015 eV an atom in rev-vdW-DF2. The film is taken to be this form of the crystal, though it may grow in another, or be amorphous.", "series": ["Thermal ALD on C49-TiSi₂(021) with SiH3Cl, in which the metal's precursor changes", "Thermal ALD on C49-TiSi₂(021) from Ti(CH3)Cl3, in which the co-reactant changes", "Thermal ALD from Ti(CH3)Cl3 and SiH3Cl, in which the film or its face changes"], "conditions": "Ti(CH3)Cl3 at 10 Pa for 2 s, then SiH3Cl at 100 Pa for 10 s, each followed by 5 s in vacuum.", "method": {"slab": "The slab was cut from the crystal at rev-vdW-DF2's lattice (a = 3.537, b = 13.585, c = 3.572 Å), and is 8.6 Å thick, with its lowest 56% of atoms held and Si outermost. In rev-vdW-DF2 it had the lowest surface energy, by only 0.1%, of 34 endings of 9 low-index faces that aren't polar, each in its smallest cell, at chemical potentials midway between those of the film's equilibria with its two neighbouring solids.", "dft": "Plane-wave PAW DFT in our DFT code. Each adsorbed fragment and each step was calculated alone on a slab about 11 to 14 Å wide. Learned potentials proposed poses and paths, and rev-vdW-DF2 gave the structures and the adsorbates' harmonic vibrations. r²SCAN+rVV10, optB88-vdW and RPBE are single points on those. optB88-vdW is close kin to rev-vdW-DF2, so their agreement shows little. RPBE has no dispersion, and can leave a molecule unbound on those structures, which acts as a false barrier to its landing, so its kinetics means little for bulky precursors.", "network": "The steps were listed by rule: the loss of each ligand, the scissions of small fragments, chosen transfers of H and of ligands, and the ways to volatile products. A step outside that list may be faster. A metal complex or silane that any of our cycles doses is taken only in the pose in which it lands, even where a step makes it on the face. Some have a form that is lower by 0.2 to about 2 eV, so such a step can be far too slow. No step here joins C* to C2*, which can matter. ", "rates": "Harmonic transition-state theory, on the adsorbates' own modes less a saddle's lowest, with those under 50 cm⁻¹ raised to that, and ideal gases with their full entropy. There's no tunnelling, and equivalent paths count once. Diffusion and a molecule's landing in its adsorbed state are assumed to have no barrier. An atom joins or leaves a solid, with no barrier, as a bare adatom. On a flat face a lone one usually lies well above the solid, so the last ligand may leave more easily at a real step or island. A metal atom can also do so with one of the face's O, as at a kink, and in a further run with one halogen. Either can give etching, which may or may not be real. Where DFT's layers of a compound film's own elements, or of Al or Zn, gather into islands, atoms also pass straight between those and the solids, which can speed etching as well as growth, though a step's values are a lone adatom's. Other atoms first have to leave theirs.", "simulation": "Our own mean-field rate equations, with 15 sites a nm² and nothing fitted to measurements, ran from the clean face for up to 100 cycles. Residues can go on building up for thousands, so even a growth that isn't marked as still changing may later fall, or stop. By-products never return, one with a metal, Si or B but no C or H leaves no faster than its vapour pressure in that functional allows (where it isn't also a reactant, and the calculated solids and 100 Pa of O2 can make it up; RPBE's is often many powers of ten above the others', and can give false etching), and the face keeps its structure. In a cycle, residues stay on top and block the face, and a solid that their chemical potentials favour is only noted. The precursor was also run by itself, on the steps that all its cycles on this face share, and once more with its metal's carbides, nitrides, oxides and phosphides free to grow and one atomic layer of the film within reach. Any carbon of its own can also become graphite, with no barrier, in a third such run, and in no other. In those three its own O, and its N except on a nitride, are crowded as its other fragments are. No other solid has a surface of its own, so the model can miss the growth of an oxide that ends a real window. The cycles ended sooner only where they repeated exactly, or were very slow to integrate. Any others are marked as still changing if their deposit varied by over 5% plus 0.005 atoms a nm² in the last 30, unless they swing. A swing's mean can depend on the time steps. The metal and each calculated compound of the film's two elements can grow, with no barrier to nucleation or to mixing, though a bare metal atom reaches a compound only through its pure solid, and one atomic layer of the earlier film can react in each cycle, or in the whole of a reactant's run by itself. Many windows rest on that depth. Si or B that nothing takes up stays adsorbed, so its dose limits itself by assumption. Bare foreign adatoms that are under 1e-20 a site name no solid, unless the face also holds islands of them, or bare carbon chains.", "crowding": "A fragment's binding weakens as in DFT's layers of it, or of one with the same two or more atoms other than H, and steeply beyond the densest, which a small cell can make too sharp for a large ligand. Any other, and NH3, is raised by the layer's spreading pressure times its van der Waals footprint, and if it's volatile by at most its binding. Any attraction in DFT's layers is left out, unless single atoms gather into islands. A gas with a calculated vapour pressure counts as volatile above 1e-4 Pa, a sharp switch that can itself start or stop the growth. Only this cycle's own layers lend their curves, so another cycle on this face may crowd the same fragment differently. A molecule that may lie on top of the layer takes almost no room, so one that evaporates slowly can pile up past a layer. A metal complex's saddle is raised as its reactants are, and any other by the mean of its two sides. There are no hydrogen bonds between unlike species, so NH3 and H2O are hindered too much. In 5678 of our rev-vdW-DF2 calculations of a fragment or a saddle in a layer of another, made after this rule was chosen, the mean rise was 0.52 eV, and 0.80 eV by this rule, whose mean error was 0.50 eV (77% of the rises' mean size). 40% of those layers were of O, CO, Cl or F, and 75% on pure metals. A full layer can jam, since a step's products need their whole size in it, which can give a false lack of growth. Growth can be very sensitive to those sizes: making one residue 7% smaller cut one cycle's a hundredfold, and giving fragments that differ only in H their own sizes, in place of one, moved some onsets by over 200 K, in several functionals alike. The model also assumes that H crowds only H, that bare metal atoms crowd only each other, that a co-reactant's own O, N, halogen, Si, B, Al or Zn species crowd only each other (but for O beside a halide or oxide precursor), and that all the rest crowd each other. In DFT's layers those groups do crowd each other. The assumption stands in for a real layer's defects and for reactions on top of it, so the groups' amounts can add up to more than a real face holds. One further run has a single group."}, "checks_against_measurements": ["This model missed our pass mark against published processes (70% of each outcome right, and temperatures within 50 K, better than guessing their median and 75% in order). So did an earlier version, whose cases guided its changes. It ran at its own doses, on flat faces, and is fitted to no case, but wasn't built blind to any. Growth counted, self-limited or not, at any temperature that the paper tried, unless one foreign solid stayed favoured. The figures are rev-vdW-DF2's. Its new cases are too few for a pass. Of 6 processes that grew the metal, it grew it in 3, but all of those are just old cases with one more dose. In 6 that grew an oxide or a nitride, it grew no metal, but nothing else either. For 7 precursors, its temperatures of decomposition were a mean 219 K from the published ones (42% of the absolute temperature; +162 K with its sign), or 120 K (23%; +40 K) if their carbon can become graphite, against 85 K for guessing their median. Many of the published ones are only upper bounds, and one is disputed. On the old cases, which are no test of the changes, it grew the metal in 19 of the 24 that did (RPBE in 4, and rev-vdW-DF2 in 2 if every adsorbate crowds every other), and wrongly in 3 of the 11 that didn't. It was off by 78 K (16%; +58 K) in 18 lowest reported temperatures of growth, against 47 K for guessing, and by 267 K (50%; +255 K) in 8 of decomposition, or 126 K (24%; +37 K) with graphite, against 86 K. Temperatures outside 50 to 650 °C count as those ends, and without graphite 9 of the 15 precursors didn't decompose below 650 °C. Most of the processes that grew the metal burn the ligands of Ru, Rh or Ir, and none confirms the model's growth from a chloride, or of a silicide or an aluminide.", "The model also missed our pass mark on published processes for Co, Cu, Ni, Pt, W and four nitrides, with no silicide or aluminide among them. They were listed beforehand, but the model was then changed after runs on closely related cycles, and a few weren't calculated. In rev-vdW-DF2 it grew the metal in 13 of 15 that did (7 if every adsorbate crowds every other, and 4 in RPBE), though two of those were only a Cu precursor's own decomposition. The count stayed at 13 until more of nitrogen's steps were added, which made it 14, but that came after these results had been seen, so the gain is no test. It grew the metal in just 2 of 12 more that had been set aside as poorer tests. It grew a conducting nitride in 2 of 10 that did, and only from 450 °C. Of 28 that gave an oxide, another nitride or nothing, it wrongly grew the conductor in 11 (4 with that crowding), and nothing in 14. With O₂ or O₃ as the only co-reactant, all 12 processes of Co, Cu, Ni and W really gave oxides, but it gave the metal in 7. It was off by a mean 122 K (23% of the absolute temperature; +89 K with its sign) in 11 lowest reported temperatures of growth, most of all on the nitrides, against 79 K for guessing their median. In 11 temperatures of decomposition, many only bounds and none on Cu or Ni, it was off by 264 K (51%; +264 K), or 135 K (26%; +84 K) with graphite, against 66 K. Those figures count as 650 °C the 2 that didn't grow below that, and the 7 that didn't decompose (1 with graphite).", "Against the tabulated enthalpies of 26 whole reactions of 12 precursors (halides, carbonyls and RuO₄), for each molecule of precursor, the mean absolute error was 1.57 eV (47% of the mean size) in rev-vdW-DF2, 1.59 (47%) in r²SCAN+rVV10, 1.94 (57%) in optB88-vdW and 1.76 (52%) in RPBE. Every one was too far uphill in every method, so the methods' spread doesn't show this error. VASP repeated three of them in all but RPBE, and was a further 0.05 to 0.36 eV uphill (2% to 13% of the error). In rev-vdW-DF2, 93 differences between them of over 0.3 eV (5.1 on average) were 15% off, and 95% had the right sign. So rev-vdW-DF2 missed our pass mark (0.5 eV and 15%). For 3 that burn two precursors' ligands, the mean absolute error was 5.53 eV (8.9% of the mean size) in rev-vdW-DF2, 4.46 (7.1%) in r²SCAN+rVV10, 5.67 (9.1%) in optB88-vdW and 4.88 (7.8%) in RPBE. So rev-vdW-DF2 missed our pass mark (the same).", "Against 15 barriers of small molecules on Ru, Rh, Ir and NiAl, derived from measurements (three are those of functionals that match molecular beams, one of them RPBE), the mean absolute error was 0.41 eV (46% of the mean size) in rev-vdW-DF2, 0.50 (55%) in r²SCAN+rVV10, 0.35 (39%) in optB88-vdW and 0.16 (18%) in RPBE. On average rev-vdW-DF2 put the 7 from the gas 0.56 eV (77%) too low, the 5 splittings on the surface 0.29 eV (31%) too low and the 3 recombinations 0.28 eV (22%) too high. In rev-vdW-DF2, 29 differences between them of over 0.2 eV (0.87 on average) were 58% off, and 86% had the right sign. So rev-vdW-DF2 missed our pass mark (0.2 eV and 25%, with differences under 50% off and 85% right in sign). RPBE met it. Trends between faces are barely tested. No measured case had a halogen, a precursor or a large ligand, or was on Mo or a silicide.", "Against 9 binding energies of H, O and small molecules on Ru, Rh and Ir, derived from measurements, the mean absolute error was 0.33 eV (29% of the mean size) in rev-vdW-DF2, 0.49 (43%) in r²SCAN+rVV10, 0.33 (29%) in optB88-vdW and 0.29 (25%) in RPBE. In rev-vdW-DF2, all of them were too strong. RPBE's error is mostly that of NH₃ and two alkanes, which it binds too weakly or not at all. In rev-vdW-DF2, 7 differences between them of over 0.2 eV (0.61 on average) were 25% off, and 100% had the right sign. So rev-vdW-DF2 missed our pass mark (0.2 eV and 25%, with differences under 50% off and 85% right in sign). Trends between faces are barely tested. No measured case had a halogen, a precursor or a large ligand, or was on Mo or a compound."], "this_network": {"fragments": 54, "steps": {"with a saddle": 82, "with no saddle on their lowest proposed path": 1, "with an estimated top": 2, "dropped, since a fragment of theirs falls apart by itself": 1}, "layers": 12}, "how_steps_are_given": "Each functional's list is the reaction energy and the barrier (electronic, in eV), and log10 of the rate constant per second at 200, 300 and 400 °C. All are for the bare face, and count from reactants that lie apart, so crowding changes them. A rate is the constant times each reactant's coverage, and a landing's is for one site at its dose's pressure. The bonds and the prefactor are rev-vdW-DF2's, and the prefactor goes with the electronic barrier at 300 °C. The lists of fastest steps rank only scissions, chosen transfers and desorption, and not additions or most other reverse steps, which may be faster.", "cycle": {"simulation": "rev-vdW-DF2's at 475 °C", "outcome": "self-limited growth, with solid C favoured", "its last cycle's balance for each Ti atom, to two figures, without traces but with side reactions, which an endless supply of gas can make huge": "1.6 Ti(CH3)Cl3(g) + 6.8 SiH3Cl(g) → TiSi2(s) + 0.23 TiCl4(g) + 0.33 TiCl3(g) + 4.8 SiCl2(g) + 0.78 C2H2(g) + 12 H2(g)", "route": "One closed route along that cycle's net flows, for one unit of TiSi2. Others run beside it, so its net reaction needn't be the balance.", "net": {"reaction": "Ti(CH3)Cl3(g) + 7 SiH3Cl(g) → TiSi2(s) + 5 SiCl2(g) + 1/2 C2H2(g) + 23/2 H2(g)", "electronic energy, and free energy at 200, 300 and 400 °C with each gas at 1 bar, in eV": {"rev-vdW-DF2": [7.4, 1.56, 0.5, -0.58], "r²SCAN+rVV10": [9.54, 3.69, 2.63, 1.56], "optB88-vdW": [7.94, 2.1, 1.04, -0.04], "RPBE": [7.89, 2.04, 0.98, -0.09]}, "agreement": "The functionals agree on the sign at 300 °C, where they differ by up to 2.13 eV, or 165% of its mean size.", "by_other_methods": {"about": "Enthalpy at 298 K, partly from measurement. The gases and the solid's free atoms are in each method, in Gaussians, with rev-vdW-DF2's vibrations. The atoms condense by their elements' measured enthalpies of sublimation (CRC Handbook, 2000), and a compound forms from its elements in rev-vdW-DF2. It has no spin–orbit coupling, whose lowering of a heavy atom would put deposition further downhill. No rate or simulation uses it. Against the tabulated enthalpies of 12 reductions of gaseous halides and oxides by H₂, the mean absolute error was 0.46 eV (20% of the mean size) in ωB97M-V, 0.55 (23%) in ωB97M(2) and 0.35 (15%) in CCSD(T). So ωB97M-V missed our pass mark (0.5 eV and 15%). On the 26 reactions by which the slabs' methods were checked, the mean absolute error was 0.72 eV (21% of the mean size) in ωB97M-V, 0.85 (25%) in ωB97M(2) and 0.32 (9.4%) in CCSD(T). On the 3 that burn ligands, the mean absolute error was 1.68 eV (2.7% of the mean size) in ωB97M-V, 1.68 (2.7%) in ωB97M(2) and 0.32 (2.1%) in CCSD(T) (on the 1 that gave a value). No scored case had Rh or Ir.", "enthalpy_at_25_°C_eV": {"CCSD(T)": 7.42, "ωB97M-V": 6.76, "ωB97M(2)": 7.41}}}, "doses": [{"dose": "Ti(CH3)Cl3", "sum": "Ti(CH3)Cl3(g) + 7/2 Si* → TiSi2(s) + 3/2 SiCl2(g) + 3/2 H2(g) + 1/2 C2*", "steps": [{"step": "Ti(CH3)Cl3(g) → Ti(CH3)Cl3*", "rev-vdW-DF2": [-0.45, 0.0, 3.8, 3.8, 3.7], "r²SCAN+rVV10": [-0.47, 0.0, 3.8, 3.8, 3.7], "optB88-vdW": [-0.57, 0.0, 3.8, 3.8, 3.7], "RPBE": [0.28, 0.28, -3.0, -2.2, -1.6]}, {"step": "Ti(CH3)Cl3* → Ti(CH3)Cl2* + Cl*", "note": "Its top is the highest of several saddles.", "rev-vdW-DF2": [-1.47, 0.13, 10.9, 11.1, 11.3], "r²SCAN+rVV10": [-1.61, 0.14, 10.8, 11.0, 11.2], "optB88-vdW": [-1.28, 0.14, 10.8, 11.0, 11.2], "RPBE": [-0.46, 0.36, 8.4, 9.1, 9.5], "bonds_at_the_saddle": "Ti–Cl 2.25 Å", "log10_prefactor": 12.2}, {"step": "Ti(CH3)Cl2* → TiCl2* + CH3*", "rev-vdW-DF2": [-0.71, 0.25, 10.7, 11.1, 11.4], "r²SCAN+rVV10": [-0.74, 0.27, 10.4, 10.9, 11.2], "optB88-vdW": [-0.63, 0.23, 10.8, 11.2, 11.5], "RPBE": [-0.91, 0.0, 13.0, 13.1, 13.1], "bonds_at_the_saddle": "Ti–C 3.02 Å", "log10_prefactor": 13.3}, {"step": "TiCl2* → TiCl* + Cl*", "rev-vdW-DF2": [-0.32, 0.29, 9.6, 10.2, 10.5], "r²SCAN+rVV10": [-0.4, 0.14, 11.2, 11.5, 11.7], "optB88-vdW": [-0.3, 0.27, 9.9, 10.4, 10.7], "RPBE": [-0.35, 0.02, 12.5, 12.6, 12.6], "bonds_at_the_saddle": "Ti–Cl 3.16 Å", "log10_prefactor": 12.7}, {"step": "TiCl* → Ti* + Cl*", "rev-vdW-DF2": [0.67, 1.21, -0.9, 1.4, 2.9], "r²SCAN+rVV10": [0.66, 1.35, -2.4, 0.1, 1.9], "optB88-vdW": [0.74, 1.2, -0.8, 1.4, 3.0], "RPBE": [0.89, 1.53, -4.3, -1.5, 0.5], "bonds_at_the_saddle": "Ti–Cl 2.95 Å", "log10_prefactor": 12.0}, {"step": "CH3* → CH2* + H*", "rev-vdW-DF2": [0.42, 0.92, 4.4, 5.9, 6.9], "r²SCAN+rVV10": [0.42, 1.0, 3.5, 5.1, 6.3], "optB88-vdW": [0.41, 0.94, 4.1, 5.7, 6.7], "RPBE": [0.51, 1.01, 3.4, 5.1, 6.2], "bonds_at_the_saddle": "C–H 1.79 Å", "log10_prefactor": 13.9}, {"step": "CH2* → CH* + H*", "rev-vdW-DF2": [-0.33, 0.75, 6.2, 7.3, 8.2], "r²SCAN+rVV10": [-0.45, 0.84, 5.2, 6.6, 7.5], "optB88-vdW": [-0.29, 0.82, 5.4, 6.8, 7.7], "RPBE": [-0.23, 0.87, 4.9, 6.3, 7.3], "bonds_at_the_saddle": "C–H 1.64 Å", "log10_prefactor": 14.0}, {"step": "Cl* + Si* → SiCl*", "times": "3/2", "rev-vdW-DF2": [0.18, 0.89, 3.2, 4.9, 6.0], "r²SCAN+rVV10": [0.22, 1.03, 1.7, 3.6, 4.9], "optB88-vdW": [0.23, 0.97, 2.3, 4.1, 5.4], "RPBE": [-0.05, 0.72, 5.0, 6.3, 7.2], "bonds_at_the_saddle": "Si–Cl 2.57 Å", "log10_prefactor": 12.7}, {"step": "SiCl* + Cl* → SiCl2*", "times": "3/2", "rev-vdW-DF2": [0.72, 1.12, 0.7, 2.8, 4.3], "r²SCAN+rVV10": [0.73, 1.32, -1.5, 1.0, 2.7], "optB88-vdW": [0.6, 1.06, 1.4, 3.3, 4.7], "RPBE": [0.56, 1.22, -0.4, 1.9, 3.5], "bonds_at_the_saddle": "Si–Cl 2.38 Å", "log10_prefactor": 12.6}, {"step": "SiCl2* → SiCl2(g)", "times": "3/2", "rev-vdW-DF2": [2.13, 2.13, -4.8, -1.1, 1.5], "r²SCAN+rVV10": [2.53, 2.53, -9.1, -4.6, -1.5], "optB88-vdW": [2.08, 2.08, -4.3, -0.7, 1.9], "RPBE": [1.49, 1.49, 2.0, 4.5, 6.3], "log10_prefactor": 17.6}, {"step": "Ti* → Ti(s)", "reaction_energy_eV": {"rev-vdW-DF2": 0.47, "r²SCAN+rVV10": 0.6, "optB88-vdW": 0.43, "RPBE": 0.49}}, {"step": "1/2 Ti(s) + Si* → 1/2 TiSi2(s)", "times": "2", "reaction_energy_eV": {"rev-vdW-DF2": -0.81, "r²SCAN+rVV10": -0.82, "optB88-vdW": -0.71, "RPBE": -0.78}}, {"step": "2 H* → H2*", "times": "3/2", "note": "Its top is the highest of several saddles.", "rev-vdW-DF2": [0.77, 0.95, 3.6, 5.5, 6.8], "r²SCAN+rVV10": [0.99, 1.16, 1.5, 3.7, 5.3], "optB88-vdW": [0.72, 0.92, 4.0, 5.9, 7.1], "RPBE": [0.57, 0.84, 4.9, 6.5, 7.7], "bonds_at_the_saddle": "H–H 0.77 Å", "log10_prefactor": 13.9}, {"step": "H2* → H2(g)", "times": "3/2", "rev-vdW-DF2": [0.05, 0.05, 11.1, 11.0, 11.0], "r²SCAN+rVV10": [0.04, 0.04, 11.2, 11.1, 11.0], "optB88-vdW": [0.06, 0.06, 11.0, 10.9, 10.9], "RPBE": [-0.01, 0.0, 11.7, 11.5, 11.4], "log10_prefactor": 11.5}, {"step": "CHC* → C2* + H*", "rev-vdW-DF2": [0.37, 1.25, 1.1, 3.2, 4.7], "r²SCAN+rVV10": [0.26, 1.29, 0.8, 2.9, 4.5], "optB88-vdW": [0.4, 1.29, 0.8, 2.9, 4.5], "RPBE": [0.35, 1.34, 0.1, 2.4, 4.0], "bonds_at_the_saddle": "C–H 1.50 Å", "log10_prefactor": 14.2}, {"step": "C2* → 2 C*", "times": "1/2", "rev-vdW-DF2": [-0.84, 0.88, 4.4, 6.0, 7.1], "r²SCAN+rVV10": [-0.97, 0.98, 3.3, 5.1, 6.4], "optB88-vdW": [-0.97, 0.83, 4.9, 6.4, 7.5], "RPBE": [-0.67, 1.02, 2.9, 4.7, 6.0], "bonds_at_the_saddle": "C–C 1.94 Å", "log10_prefactor": 13.7}, {"step": "CH* + C* → CHC*", "rev-vdW-DF2": [0.67, 1.46, -2.6, 0.1, 2.0], "r²SCAN+rVV10": [0.9, 1.62, -4.4, -1.4, 0.7], "optB88-vdW": [0.71, 1.52, -3.3, -0.5, 1.5], "RPBE": [0.62, 1.4, -2.0, 0.6, 2.4], "bonds_at_the_saddle": "C–C 1.98 Å", "log10_prefactor": 12.9}]}, {"dose": "SiH3Cl", "sum": "7 SiH3Cl(g) + 1/2 C2* → 7/2 SiCl2(g) + 1/2 C2H2(g) + 10 H2(g) + 7/2 Si*", "steps": [{"step": "SiH3Cl(g) → SiH3Cl*", "times": "7", "rev-vdW-DF2": [-0.41, 0.0, 5.0, 5.0, 4.9], "r²SCAN+rVV10": [-0.4, 0.0, 5.0, 5.0, 4.9], "optB88-vdW": [-0.39, 0.0, 5.0, 5.0, 4.9], "RPBE": [0.22, 0.22, -0.8, -0.2, 0.3]}, {"step": "SiH3Cl* → SiH2Cl* + H*", "times": "7", "rev-vdW-DF2": [-0.99, 0.14, 11.4, 11.5, 11.6], "r²SCAN+rVV10": [-1.17, 0.14, 11.3, 11.5, 11.6], "optB88-vdW": [-0.94, 0.19, 10.8, 11.1, 11.3], "RPBE": [-0.86, 0.23, 10.4, 10.7, 11.0], "bonds_at_the_saddle": "Si–H 1.75 Å", "log10_prefactor": 12.7}, {"step": "SiH2Cl* → SiHCl* + H*", "times": "7", "rev-vdW-DF2": [-0.15, 0.53, 8.1, 9.0, 9.6], "r²SCAN+rVV10": [-0.27, 0.63, 7.1, 8.2, 8.9], "optB88-vdW": [-0.11, 0.55, 7.9, 8.8, 9.5], "RPBE": [-0.19, 0.59, 7.5, 8.5, 9.2], "bonds_at_the_saddle": "Si–H 2.23 Å", "log10_prefactor": 13.7}, {"step": "SiHCl* → SiCl* + H*", "times": "7", "rev-vdW-DF2": [-0.48, 0.24, 11.1, 11.5, 11.7], "r²SCAN+rVV10": [-0.5, 0.36, 9.9, 10.5, 10.9], "optB88-vdW": [-0.36, 0.36, 9.8, 10.4, 10.8], "RPBE": [-0.42, 0.31, 10.4, 10.9, 11.2], "bonds_at_the_saddle": "Si–H 2.17 Å", "log10_prefactor": 13.6}, {"step": "SiCl* → Cl* + Si*", "times": "7/2", "rev-vdW-DF2": [-0.18, 0.71, 5.0, 6.3, 7.2], "r²SCAN+rVV10": [-0.22, 0.82, 3.9, 5.4, 6.4], "optB88-vdW": [-0.23, 0.74, 4.7, 6.0, 7.0], "RPBE": [0.05, 0.78, 4.3, 5.7, 6.7], "bonds_at_the_saddle": "Si–Cl 2.57 Å", "log10_prefactor": 12.6}, {"step": "SiCl* + Cl* → SiCl2*", "times": "7/2", "values": "as above"}, {"step": "SiCl2* → SiCl2(g)", "times": "7/2", "values": "as above"}, {"step": "C2* + H* → CHC*", "times": "1/2", "rev-vdW-DF2": [-0.37, 0.89, 4.1, 5.8, 6.9], "r²SCAN+rVV10": [-0.26, 1.03, 2.7, 4.5, 5.9], "optB88-vdW": [-0.4, 0.88, 4.2, 5.8, 6.9], "RPBE": [-0.35, 0.99, 3.0, 4.9, 6.1], "bonds_at_the_saddle": "C–H 1.50 Å", "log10_prefactor": 13.6}, {"step": "CHC* + H* → C2H2*", "times": "1/2", "rev-vdW-DF2": [-0.1, 0.41, 8.8, 9.5, 10.0], "r²SCAN+rVV10": [-0.15, 0.45, 8.3, 9.1, 9.7], "optB88-vdW": [-0.12, 0.44, 8.4, 9.2, 9.7], "RPBE": [-0.25, 0.41, 8.7, 9.5, 10.0], "bonds_at_the_saddle": "C–H 1.56 Å", "log10_prefactor": 13.1}, {"step": "C2H2* → C2H2(g)", "times": "1/2", "rev-vdW-DF2": [2.42, 2.42, -7.8, -3.4, -0.4], "r²SCAN+rVV10": [2.62, 2.62, -9.9, -5.2, -1.9], "optB88-vdW": [2.34, 2.34, -6.9, -2.7, 0.2], "RPBE": [1.76, 1.76, -0.8, 2.3, 4.5], "log10_prefactor": 17.8}, {"step": "2 H* → H2*", "times": "10", "values": "as above"}, {"step": "H2* → H2(g)", "times": "10", "values": "as above"}]}]}, "competing_reactions": {"fastest_steps_of_each_reactant_and_ligand": {"Ti(CH3)Cl3*": [{"step": "Ti(CH3)Cl3* → Ti(CH3)Cl3(g)", "rev-vdW-DF2": [0.45, 0.45, 12.1, 12.7, 13.1], "r²SCAN+rVV10": [0.47, 0.47, 11.8, 12.4, 12.9], "optB88-vdW": [0.57, 0.57, 10.7, 11.6, 12.1], "RPBE": [-0.28, 0.0, 13.0, 13.1, 13.1], "log10_prefactor": 16.6}, {"step": "Ti(CH3)Cl3* → Ti(CH3)Cl2* + Cl*", "values": "as above"}, {"step": "Ti(CH3)Cl3* + H* → TiCl3* + CH4*", "note": "Its top is the highest of several saddles.", "rev-vdW-DF2": [-1.47, 0.21, 9.1, 9.5, 9.7], "r²SCAN+rVV10": [-1.43, 0.3, 8.1, 8.6, 9.0], "optB88-vdW": [-1.42, 0.41, 6.9, 7.7, 8.2], "RPBE": [-0.85, 0.93, 1.4, 3.1, 4.3], "bonds_at_the_saddle": "Ti–C 2.21 Å, C–H 1.55 Å", "log10_prefactor": 11.3}], "SiH3Cl*": [{"step": "SiH3Cl* → SiH3Cl(g)", "rev-vdW-DF2": [0.41, 0.41, 12.1, 12.7, 13.1], "r²SCAN+rVV10": [0.4, 0.4, 12.1, 12.7, 13.1], "optB88-vdW": [0.39, 0.39, 12.3, 12.8, 13.1], "RPBE": [-0.22, 0.0, 13.0, 13.1, 13.1], "log10_prefactor": 16.2}, {"step": "SiH3Cl* → SiH3* + Cl*", "note": "In DFT further bonds parted beyond its top.", "rev-vdW-DF2": [-1.29, 0.07, 11.9, 11.9, 11.9], "r²SCAN+rVV10": [-1.44, 0.1, 11.5, 11.6, 11.7], "optB88-vdW": [-1.24, 0.14, 11.1, 11.2, 11.3], "RPBE": [-1.02, 0.17, 10.7, 10.9, 11.1], "bonds_at_the_saddle": "Si–Cl 2.23 Å", "log10_prefactor": 12.5}, {"step": "SiH3Cl* → SiH2Cl* + H*", "values": "as above"}], "CH3*": [{"step": "CH3* → CH2* + H*", "values": "as above"}, {"step": "CH3* → CH3(g)", "rev-vdW-DF2": [2.7, 2.7, -11.0, -6.2, -2.9], "r²SCAN+rVV10": [2.68, 2.68, -10.7, -6.0, -2.7], "optB88-vdW": [2.64, 2.64, -10.3, -5.7, -2.4], "RPBE": [2.16, 2.16, -5.2, -1.4, 1.2], "log10_prefactor": 17.6}]}, "the_precursor_alone": {"about": "One dose and purge of the precursor on the clean face at 400 °C, in rev-vdW-DF2's simulation.", "gases_given_off_less_taken_up_per_nm2": {"H2(g)": 6.2, "Ti(CH3)Cl3(g)": -4.1, "TiCl4(g)": 3.0, "TiCl3(g)": 0.13, "SiCl2(g)": 0.0065, "HCl(g)": 0.0057}, "left_on_each_nm2": {"Si*": 3.8, "C*": 3.5, "C2*": 0.3}, "one_of_its_routes": "1/4 TiSi2(s) + Ti(CH3)Cl3(g) → 1/2 TiSi(s) + 3/4 TiCl4(g) + 3/2 H2(g) + C*", "steps": [{"step": "Ti(CH3)Cl3(g) → Ti(CH3)Cl3*", "values": "as above"}, {"step": "Ti(CH3)Cl3* → Ti(CH3)Cl2* + Cl*", "values": "as above"}, {"step": "Ti(CH3)Cl2* → TiCl2* + CH3*", "values": "as above"}, {"step": "TiCl2* → TiCl* + Cl*", "times": "1/4", "values": "as above"}, {"step": "TiCl* → Ti* + Cl*", "times": "1/4", "values": "as above"}, {"step": "TiCl2* + Cl* → TiCl3*", "times": "3/4", "rev-vdW-DF2": [0.18, 0.63, 5.9, 7.1, 7.9], "r²SCAN+rVV10": [0.18, 0.71, 5.0, 6.3, 7.3], "optB88-vdW": [0.02, 0.45, 7.8, 8.6, 9.2], "RPBE": [0.4, 0.49, 7.4, 8.3, 9.0], "bonds_at_the_saddle": "Ti–Cl 3.35 Å", "log10_prefactor": 12.6}, {"step": "TiCl3* + Cl* → TiCl4*", "times": "3/4", "rev-vdW-DF2": [1.39, 1.39, -0.5, 2.0, 3.7], "r²SCAN+rVV10": [1.55, 1.55, -1.8, 0.9, 2.8], "optB88-vdW": [1.29, 1.31, -0.1, 2.3, 4.0], "RPBE": [0.34, 0.88, 4.5, 6.1, 7.2], "bonds_at_the_saddle": "Ti–Cl 2.37 Å", "log10_prefactor": 14.3}, {"step": "TiCl4* → TiCl4(g)", "times": "3/4", "rev-vdW-DF2": [0.44, 0.44, 11.6, 12.2, 12.6], "r²SCAN+rVV10": [0.45, 0.45, 11.5, 12.1, 12.5], "optB88-vdW": [0.56, 0.56, 10.3, 11.2, 11.7], "RPBE": [-0.24, 0.0, 13.0, 13.1, 13.1], "log10_prefactor": 16.1}, {"step": "CH3* → CH2* + H*", "values": "as above"}, {"step": "CH2* → CH* + H*", "values": "as above"}, {"step": "CH* → C* + H*", "rev-vdW-DF2": [0.19, 1.5, -1.5, 1.1, 2.9], "r²SCAN+rVV10": [0.19, 1.67, -3.3, -0.5, 1.6], "optB88-vdW": [0.15, 1.51, -1.6, 1.0, 2.8], "RPBE": [0.3, 1.57, -2.3, 0.4, 2.3], "bonds_at_the_saddle": "C–H 1.61 Å", "log10_prefactor": 14.2}, {"step": "2 H* → H2*", "times": "3/2", "values": "as above"}, {"step": "H2* → H2(g)", "times": "3/2", "values": "as above"}, {"step": "Ti* → Ti(s)", "times": "1/4", "values": "as above"}, {"step": "TiSi2(s) → TiSi(s) + Si*", "times": "1/2", "reaction_energy_eV": {"rev-vdW-DF2": 0.1, "r²SCAN+rVV10": 0.0, "optB88-vdW": -0.03, "RPBE": 0.07}}, {"step": "1/2 Ti(s) + Si* → 1/2 TiSi2(s)", "times": "1/2", "values": "as above"}]}, "by_thermodynamics": {"about": "Each reactant's most favourable overall reaction by itself or with the film, whatever its rate, among the calculated solids and this network's gases, by rev-vdW-DF2's free energy at 300 °C.", "Ti(CH3)Cl3": {"reaction": "1/4 TiSi2(s) + Ti(CH3)Cl3(g) → 1/2 SiC(s) + 1/2 TiC(s) + 3/4 TiCl4(g) + 3/2 H2(g)", "electronic energy, and free energy at 200, 300 and 400 °C with each gas at 1 bar, in eV": {"rev-vdW-DF2": [-0.47, -1.2, -1.3, -1.4], "r²SCAN+rVV10": [-0.39, -1.12, -1.22, -1.32], "optB88-vdW": [-0.52, -1.25, -1.35, -1.45], "RPBE": [0.02, -0.71, -0.81, -0.91]}, "agreement": "The functionals agree on the sign at 300 °C, where they differ by up to 0.54 eV, or 46% of its mean size."}, "SiH3Cl": {"reaction": "1/4 TiSi2(s) + SiH3Cl(g) → 3/2 Si(s) + 1/4 TiCl4(g) + 3/2 H2(g)", "electronic energy, and free energy at 200, 300 and 400 °C with each gas at 1 bar, in eV": {"rev-vdW-DF2": [-0.28, -0.62, -0.68, -0.75], "r²SCAN+rVV10": [-0.23, -0.58, -0.64, -0.7], "optB88-vdW": [-0.35, -0.69, -0.76, -0.82], "RPBE": [-0.1, -0.44, -0.5, -0.57]}, "agreement": "The functionals agree on the sign at 300 °C, where they differ by up to 0.26 eV, or 40% of its mean size."}}, "decomposition_in_the_gas": {"method": "Single points in Gaussian bases in our DFT code, on PBE0-D3(BJ) structures, for the single steps that a search with the learned potential OrbMol-v2 found likeliest. Saddles have transition-state theory's rates, and bonds that break without one a ceiling, from rejoining at every collision. The rates are for 10 Pa of the vapour in 100 Pa of N2, and are forward ones alone, so less is lost where the products rejoin. Surfaces, chains and routes of several steps aren't counted, and can be far faster. Against 5 measured rates of silanes' and aluminium alkyls' eliminations at high pressure, the rates were off by a mean factor of 18.1 in ωB97M-V, 19.8 in PBE0-D3(BJ) and 86.0 in r²SCAN-D4. As free-energy barriers, in ωB97M-V, 8 differences between them of over 0.2 eV (0.68 on average) were 29% off, and 100% had the right sign. So ωB97M-V missed our pass mark (tenfold, with differences under 50% off and 85% right in sign). No transition metal's rate was checked, nor the slowing at low pressure. These rates aren't in the simulation.", "Ti(CH3)Cl3": {"fastest_at_400_°C": "Ti(CH3)Cl3 → TiCl3 + CH3", "log10 of a ceiling on the calculated channels' forward rate per second at 200, 300 and 400 °C": {"ωB97M-V": [-5.4, -1.9, 0.3], "PBE0-D3(BJ)": [-5.9, -2.3, 0.0], "r²SCAN-D4": [-7.2, -3.2, -0.7], "ωB97M(2)": [-7.0, -3.1, -0.6], "CCSD(T)": [-7.2, -3.2, -0.7]}}, "SiH3Cl": {"fastest_at_400_°C": "SiH3Cl → SiHCl + H2", "log10 of the calculated channels' forward rate per second at 200, 300 and 400 °C": {"ωB97M-V": [-16.1, -11.2, -7.7], "PBE0-D3(BJ)": [-14.9, -10.2, -6.9], "r²SCAN-D4": [-14.4, -9.8, -6.6], "ωB97M(2)": [-17.2, -12.1, -8.5], "CCSD(T)": [-16.5, -11.5, -8.0]}}}}, "simulated_growth": {"about": "Simulated every 25 °C. Growth is the metal's atoms a nm² in the last cycle, and counts from 0.15. It's unlimited, as in chemical vapour deposition, if it's over 30 or if a dose of the precursor by itself still deposits over a quarter as much after 200 to 1,900 s of it, on the shared steps, which lack any traps or routes that this cycle's add. That deposit may then still be changing, by tenfold or more. What one reactant deposits otherwise is named at about that share, and etching is a net loss of the metal. Such rates assume an endless supply of gas. Self-limited growth needn't be saturated, since the cycle may clear the residues that stop a reactant by itself. A window is where growth is self-limited, the metal's share of the deposit is within 9 at.% of the film's, the precursor doesn't go on depositing with its residues, and no foreign solid is named. One is named only if it's favoured at the end of every dose (in unlimited growth, of the precursor's), among the elements and the incomplete set of compounds, nearly all binary, that were calculated. The face also has to hold over one atom a nm² of each of its foreign elements, even if only in whole ligands, so a solid may be favoured within a window too. Of several, the one that gains most for each of its atoms is named, though another may be more stable. Here the precursor by itself gets up to 2,900 s, which end in up to 600 doses of 2 s. All four functionals put every checked deposition from a halide, a carbonyl or RuO4 too far uphill, by about half of its enthalpy's mean size, so a lack of growth, or etching, may be false even where they agree.", "doubt": "The precursor's carbon has no sink in the model's main runs, so any that stays shuts the face, and limits the growth by assumption. A lack of deposition by the precursor alone, or a window's upper end, is therefore no sign that it's stable. In the other limit, if its carbon can also become graphite with no barrier, which may be too easy, the precursor alone first goes on depositing at 200 °C in rev-vdW-DF2. Only bare C atoms and chains become graphite, so any other fragments can jam the face, and delay that by over 100 K. In optB88-vdW the equations couldn't be integrated at some temperatures up to 400 °C, which count as giving no growth. Near or below the simulated amounts of CHC*, DFT's layers rebuild the face or react, so their saturation is unsure, and a real face may go on reacting.", "rev-vdW-DF2": {"outcomes": {"50 °C": "no growth of TiSi2", "75 to 100 °C": "no growth of TiSi2, with solid SiC favoured", "125 to 175 °C": "no growth of TiSi2, with solid C favoured", "200 to 450 °C": "no growth of TiSi2, with solid SiC favoured", "475 to 650 °C": "self-limited growth, with solid C favoured"}, "°C": [100, 150, 200, 250, 300, 350, 400], "Ti in a cycle": [0, 0, 0, 0, 0, 0, 0], "Si in a cycle": [0, 0.0063, 0, 0, 0, 0, 0], "Ti from the precursor alone, with no sink for its carbon": [0, 0, 0, 0, 0, 0, 0], "Ti from the precursor alone, if its residues can form solids, and its carbon graphite, with no barrier": [0, 0, 0.21, null, 1.2, 1.6, 1.6], "still_changing_in_the_last_cycle": "125 to 175 and 450 °C", "C left in broken ligands by its first dose": [1.4, 1.8, 2.2, 2.9, 3.4, 3.8, 4.1], "at_400_°C_where_the_cycles_give_no_growth": {"left_on_each_nm2": {"Si*": 15, "C2*": 5.1, "C*": 0.81}, "most_limiting_step": "C2H2* → C2H2(g), in the dose and purge of Ti(CH3)Cl3. Its barrier on the bare face is 2.42 eV. Made ten times faster both ways, it raises the growth a few cycles later from 0.0023 to 0.0038, the most of 2 tried that pile up no residue. Over the last 20 of 200 more cycles the mean growth is 0.37 with that haste, and 0.0012 without."}}, "r²SCAN+rVV10": {"outcomes": {"50 to 650 °C": "no growth of TiSi2, with solid SiC favoured"}, "°C": [100, 150, 200, 250, 300, 350, 400], "Ti in a cycle": [0, 0, 0, 0, 0, 0, 0], "Si in a cycle": [0, 0, 0.0065, 0, 0, 0, 0], "Ti from the precursor alone, with no sink for its carbon": [0, 0, 0, 0, 0, 0, 0], "Ti from the precursor alone, if its residues can form solids, and its carbon graphite, with no barrier": [0, 0, 0, 0.16, 0.6, 0.83, 1.1], "still_changing_in_the_last_cycle": "175 to 200 °C", "C left in broken ligands by its first dose": [1.3, 1.4, 1.7, 2.2, 2.7, 3.2, 3.7], "at_400_°C_where_the_cycles_give_no_growth": {"left_on_each_nm2": {"Si*": 15, "C2*": 6.0, "C*": 0.52}, "most_limiting_step": "None was found within a few cycles, but making C2H2* → C2H2(g) ten times faster both ways helps later. Over the last 20 of 200 more cycles the mean growth is 0.00056 with that haste, and 3.1e-06 without. No other step was followed so long."}}, "optB88-vdW": {"outcomes": {"50 to 200 °C": "no growth of TiSi2, with solid SiC favoured", "225 °C": "the equations couldn't be integrated", "250 to 475 °C": "no growth of TiSi2, with solid SiC favoured", "500 °C": "no growth of TiSi2, with solid C favoured", "525 to 650 °C": "self-limited growth, with solid C favoured"}, "°C": [100, 150, 200, 250, 300, 350, 400], "Ti in a cycle": [0, 0, 0, 0, 0, 0, 0], "Si in a cycle": [0, 0, 0, 0, 0.0065, 0.007, 0.0063], "Ti from the precursor alone, with no sink for its carbon": [0, 0, 0, 0, 0, 0, 0], "Ti from the precursor alone, if its residues can form solids, and its carbon graphite, with no barrier": [0, 0, 0.28, 1.7, 7.5, 21, 19], "still_changing_in_the_last_cycle": "150 °C", "C left in broken ligands by its first dose": [2.7, 3.1, 3.3, 3.9, 4.1, 4.3, 4.5], "at_400_°C_where_the_cycles_give_no_growth": {"left_on_each_nm2": {"Si*": 15, "C2*": 2.9, "C*": 2.0}, "most_limiting_step": "C2H2* → C2H2(g), in the dose and purge of Ti(CH3)Cl3. Its barrier on the bare face is 2.34 eV. Made ten times faster both ways, it raises the growth a few cycles later from 0.003 to 0.0049, the most of 2 tried that pile up no residue. Over the last 20 of 200 more cycles the mean growth is 0.14 with that haste, and 0.0017 without."}}, "RPBE": {"outcomes": {"50 to 650 °C": "no growth of TiSi2"}, "°C": [100, 150, 200, 250, 300, 350, 400], "Ti in a cycle": [0, 0, 0, 0, 0, 0, 0], "Si in a cycle": [0, 0, 0, 0, 0, 0.0097, -0.0087], "Ti from the precursor alone, with no sink for its carbon": [0, 0, 0, 0, 0, 0, 0], "Ti from the precursor alone, if its residues can form solids, and its carbon graphite, with no barrier": [0, 0, 0, 0, 0, 0, 0], "still_changing_in_the_last_cycle": "400 and 475 to 525 °C", "C left in broken ligands by its first dose": [0, 0, 0, 0, 0, 0, 0], "at_400_°C_where_the_cycles_give_no_growth": {"left_on_each_nm2": {"Si*": 4.1}}}, "rev-vdW-DF2, if every adsorbate crowds every other": {"50 °C": "no growth of TiSi2, with solid SiC favoured", "75 to 300 °C": "no growth of TiSi2", "325 °C": "self-limited growth; the precursor by itself deposits more if its residues can form TiC", "350 to 375 °C": "no growth of TiSi2; the precursor by itself deposits more if its residues can form TiC", "400 to 450 °C": "self-limited growth; the precursor by itself deposits more if its residues can form TiC", "475 to 550 °C": "self-limited growth", "575 to 650 °C": "no growth of TiSi2; the precursor by itself deposits more if its residues can form TiC"}, "rev-vdW-DF2, if a metal atom can join or leave the film with one halogen, as at a kink": {"50 °C": "no growth of TiSi2", "75 to 100 °C": "no growth of TiSi2, with solid SiC favoured", "125 to 175 °C": "no growth of TiSi2, with solid C favoured", "200 to 375 °C": "no growth of TiSi2, with solid SiC favoured", "400 °C": "no growth of TiSi2, with solid C favoured", "425 to 650 °C": "self-limited growth, with solid C favoured"}}, "one_simulated_cycle": {"about": "Cycle 100 of rev-vdW-DF2's simulation at 475 °C, on each nm². Only the largest amounts are given.", "doses": [{"dose": "Ti(CH3)Cl3", "gases_given_off_less_taken_up": {"H2(g)": 0.44, "Ti(CH3)Cl3(g)": -0.32, "SiCl2(g)": 0.28, "TiCl3(g)": 0.067, "TiCl4(g)": 0.046, "C2H2(g)": 0.03}, "left_after_its_purge": {"Si*": 14, "C2*": 2.7, "C*": 2.1}, "change_in_solids": {"TiSi2(s)": 0.2}}, {"dose": "SiH3Cl", "gases_given_off_less_taken_up": {"H2(g)": 1.9, "SiH3Cl(g)": -1.4, "SiCl2(g)": 0.68, "C2H2(g)": 0.13}, "left_after_its_purge": {"Si*": 15, "C2*": 2.5, "C*": 2.2}, "change_in_solids": {}}]}, "simulated_window_up_to_400_°C": {"rev-vdW-DF2": "none", "r²SCAN+rVV10": "none", "optB88-vdW": "none", "RPBE": "none", "agreement": "No functional has one.", "rev-vdW-DF2, if every adsorbate crowds every other": "none", "rev-vdW-DF2, if a metal atom can join or leave the film with one halogen, as at a kink": "none"}}